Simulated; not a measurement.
{"formula": "RbSnSbTe3", "space_group": "P2_1/m", "property": "Bader charges", "method": {"name": "r²SCAN+rVV10, with Bader's analysis of the density", "program": "our DFT code", "known_error": "In our tests on over 100 crystals, our DFT code's and VASP's mean charges of an element differed by 0.01 e in the median, and by about 0.3 e at most, in perchlorates, where our DFT code's match a calculation with all the electrons."}, "notes": ["Sites are numbered by element in the order of the structure's list, and are given only where an element's atoms differ by 0.05 e or more.", "A Bader charge is not an oxidation state: in a salt it's usually smaller, and in an alloy it also counts how the atoms share the space.", "Our own script averages the atoms' charges, and gives any maximum of the density on a bond between two like atoms of a non-metal or metalloid to those atoms.", "The values leave out spin–orbit coupling.", "The remaining notes are on the crystal's structure and ground state.", "Without spin–orbit coupling, a narrow gap in r²SCAN+rVV10 of a compound of Sb, Te, Hg or Tl can be too wide as well as too narrow.", "With spin–orbit coupling a gap in r²SCAN+rVV10 is usually too narrow, so it needn't be nearer the real one than the gap without."], "values": {"mean_charges_e": {"Rb": 0.79, "Sn": 0.48, "Sb": 0.72, "Te": -0.66}, "charges_of_unlike_sites_e": {"Te1": -0.67, "Te2": -0.61, "Te3": -0.71}, "mean_basin_volumes_Å3": {"Rb": 30.0, "Sn": 27.5, "Sb": 24.6, "Te": 46.1}}, "structure": {"cell": {"a": 9.381, "b": 4.382, "c": 11.751, "beta": 109.91}, "sites": [["Rb", "2e", 0.2266, 0.25, 0.275], ["Sn", "2e", 0.1282, 0.25, 0.5524], ["Sb", "2e", 0.6337, 0.25, 0.1536], ["Te", "2e", 0.1192, 0.25, 0.7935], ["Te", "2e", 0.6076, 0.25, 0.8968], ["Te", "2e", 0.6501, 0.25, 0.4289]], "relaxed_in": "r²SCAN+rVV10", "starting_structure": "a calculated one from the Alexandria database"}, "ground_state": {"method": "r²SCAN+rVV10", "program": "our DFT code", "energy_above_hull_meV_per_atom": 12, "magnetic_order": "none"}, "notes_on_the_results": {"notes": ["The basins leave out 3% of the cell, where the density is under 0.001 electrons per bohr³."]}, "run_times": {"this_property": ["Our DFT code, r²SCAN+rVV10 single point with Bader charges (12 atoms, 96 k-points): 22 s on 16 vCPUs (Intel Xeon)."]}}